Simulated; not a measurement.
{"title": "HBr breaking the Si–C back bond of (*C)₃Si(OH), on 4H-SiC(0001), with one OH on each top Si atom", "sort": "cleavage of a back bond", "process": "chemical etching, by neutral molecules or atoms in a vacuum, with no ions, light or solvent", "equation": "(*C)₃Si(OH) + HBr(g) → (*C)₂SiBr(OH) + *CH", "notation": "A star marks an atom that is bound to the rest of the solid, a dot a dangling bond, and (g) one molecule or atom in the gas.", "surface": "4H-SiC(0001), with one OH on each top Si atom.", "molecules": ["HBr, hydrogen bromide"], "series": [{"series": "A molecule breaks one of a surface atom's bonds (the proton's relay: none; the surface: 4H-SiC(0001), with one OH on each top Si atom; the site: 1; the bond: to *C (a back bond); the atom's end groups: (OH); the atom's bonds to the solid: 3)", "what_changes": "the etchant", "here": "HBr"}, {"series": "A molecule breaks one of a surface atom's bonds (the etchant: HBr; the proton's relay: none; the atom's end groups: (OH); the atom's bonds to the solid: 3; the kind of bond: one to the solid)", "what_changes": "the surface and its site, and where an atom has unlike bonds the one that breaks", "here": "4H-SiC(0001), with one OH on each top Si atom; site 1; (*C)₃Si(OH); bond to *C (a back bond)"}], "method": {"slab": "The slab was cut from the bulk crystal, with 4 bilayers and an H-capped back. The lowest bilayer and its H are held. The best arrangements from annealing with the learned potential PET-MAD-S were at most 0.01 eV lower in DFT. For this record DFT relaxed all but the 36 held atoms of the slab's 132 (Si₄₈C₄₈H₂₄O₁₂), in a periodic cell of 10.65 by 10.65 Å at 120° (0.98 nm²) that is 27.5 Å high. The cell's sides and the held atoms' places were set beforehand, with our DFT code, another plane-wave PAW code.", "dft": "Plane-wave PAW DFT in VASP 6.6.1, with a cutoff of 500 eV, the Γ point alone, Gaussian smearing of 0.01 eV and a dipole correction. Each gas is one molecule in a box, at the same cutoff. The PAW datasets are VASP's Br_GW, C_GW_new, H_GW, O_GW_new and Si, whose projectors are applied in real space on slabs. Structures were converged on r²SCAN+rVV10's own forces, to 0.03 eV/Å unless a doubt says otherwise, by our optimiser, in which a learned potential only chooses the next point. Each energy is then a single point from a fresh start, with its total moment held at a whole number. Where a closed shell on a slab had orbitals that polarise easily, or a narrow gap, a start with opposed moments was tried too, and a triplet if that won, if the gap was narrow or, in r²SCAN+rVV10, if one atom had filled and empty levels close together. A molecule with a small gap was tried at other total moments. Other methods began from r²SCAN+rVV10's moments, and on a slab kept an open shell's total. The lowest state is given, and that search can miss a lower one. The values in HSE06-D3(BJ), rev-vdW-DF2 and RPBE are such single points on r²SCAN+rVV10's structures, and not those methods' own minima or saddles. RPBE has no dispersion term, so can put a state that dispersion binds, as it does a large adsorbed molecule, far too high. Short launches in RPBE start each run, seed its spins, and print the charges of r²SCAN+rVV10's orbitals, which they then hold still. Their energies and forces, of which VASP can warn, aren't used. HSE06's exact exchange is on VASP's coarser grid (PRECFOCK = Fast), which by an estimate puts about 1% of such cases off by 0.02 to 0.05 eV, or over 10% of a small value.", "search": "Paths were searched with the potential PET-MAD (PET-MAD-S 1.6, learned from r²SCAN without spin), with D3(BJ) added. From 3 choices of reacting atoms it relaxed 158 poses with the bonds half made, tried to climb from 8 of them to saddles, and drove the bonds from 16 other starts, and found 10 paths, repeats included. 6 of the lowest paths were then tried in DFT. The record gives one that runs downhill from the gas if there is one, and otherwise the lowest, preferring those without side reactions. Each saddle has a negative curvature in DFT, and was followed down on both sides. A lower path, or another reaction altogether, may exist. Any barrier between the gas and the path's start wasn't searched for in DFT. Beside those counts, a second search from 25 new starts, with another learned potential, offered DFT two further paths. The lowest product was also sought by a second search, from new starts. Adsorbed forms were then sought again, by 113 relaxations on PET-MAD, this time also keeping those in which a proton passes to a base. DFT relaxed 2 of the new forms.", "zero_point_terms": "They are harmonic, from the vibrations of 11 atoms at and around the reacting bonds, with all the others held. DFT's are from central differences of 0.03 Å, which soften the turning of an X–H, so that a free H₂'s or HF's reads up to about 200i cm⁻¹. "}, "known_errors": ["Where 17 saddles from the same search were set against experiments, mostly for small molecules on silicon and metals, r²SCAN+rVV10's energy from the gas was off by 0.38 eV on average (70% of their mean size), and too low in 16. Against seven measured activation energies of eliminations from silanes, halodisilanes and germanes in the gas, r²SCAN+rVV10 with zero-point terms was off by 0.18 eV on average (8%), and missed our mark on the changes between like reactions (0.28 eV off, or about 100% of their mean size). On those molecules ωB97M-V (7%) and CCSD(T) (5%) met our marks. The highest step of one atom's removal didn't predict the measured activation energies of eight whole etches of Si and SiO₂, and missed our mark. Three of those, all by halogens or their atoms, had a stage for which no path to a stable product was found, and the other five were off by 0.8 eV on average (about 80%). These checks, and any counts of repeated searches, are from calculations in our DFT code, another code. The quickest 26 of 28 steps that were searched afresh in both codes had the same sort of outcome, though in one a search found only a part of the path. Their r²SCAN+rVV10 barriers and other energies differed by a mean 0.018 eV (under 2%), and by at most 0.05 eV but for two reaction energies (0.13 and 0.28 eV), whose searches probably found different products. The other 2 weren't compared.", "In a random 44 steps with a whole barrier, a harder search from another seed moved that by a mean 0.04 eV (3%), and lowered no highest saddle by over 0.05 eV, but in two it found only a barrier 0.3 or 0.5 eV (5 or 48%) higher. Of eight with a partial or stray path, it lowered one by 1.05 eV (75% of those barriers' mean). Of 11 with no barrier, it gave a saddle in one. ", "Energies are electronic ones, extrapolated to no smearing, with no zero-point, thermal or entropy terms and no spin–orbit coupling. They hold for this slab and coverage, and the slab's size wasn't varied for this case.", "A lower adsorbed form may still lie nearby. "], "doubts": ["The full, ordered layer is an idealised ending. It ends on a hexagonally stacked bilayer, which is one of this polytype's two sorts of terrace."], "reacting_bonds": {"mechanism_searched": "The reacting Si atom gains Br, and the C atom from which it parts gains H.", "site_and_mechanism": "directly", "bonds_to_form": ["Si85–Br133", "C82–H134"], "bonds_to_break": ["Br133–H134", "Si85–C82"]}, "outcome": "Two saddles were found on the path.", "values": [{"quantity": "barrier", "definition": "The energy of saddle 2 less that of the path's start. It's the path's largest rise from a minimum to a later saddle.", "eV": {"r²SCAN+rVV10": 3.71, "HSE06-D3(BJ)": 3.8, "rev-vdW-DF2": 3.63, "RPBE": 4.23}, "agreement": "The slab's 3 methods with dispersion span 0.17 eV, or 5% of r²SCAN+rVV10's value.", "zero_point_term_to_add_eV": {"r²SCAN+rVV10": 0.03}}, {"quantity": "saddle's energy from the gas", "definition": "The energy of saddle 2 less that of the reactants apart. It's negative where the saddle lies below the gas's level.", "eV": {"r²SCAN+rVV10": 3.39, "HSE06-D3(BJ)": 3.47, "rev-vdW-DF2": 3.35, "RPBE": 4.27}, "agreement": "The slab's 3 methods with dispersion agree on the sign, and span 0.12 eV, or 4% of r²SCAN+rVV10's value. RPBE, without dispersion, has the same sign as r²SCAN+rVV10.", "zero_point_term_to_add_eV": {"r²SCAN+rVV10": 0.07}}, {"quantity": "reverse barrier", "definition": "The energy of saddle 1 less that of intermediate 1. It's the largest such rise on the way back from the path's end.", "eV": {"r²SCAN+rVV10": 0.74, "HSE06-D3(BJ)": 0.85, "rev-vdW-DF2": 0.61, "RPBE": 0.9}, "agreement": "The slab's 3 methods with dispersion span 0.24 eV, or 32% of r²SCAN+rVV10's value.", "zero_point_term_to_add_eV": {"r²SCAN+rVV10": -0.1}}, {"quantity": "largest rise", "definition": "Each method's own largest rise from one state to a later one, between the reactants and the products, among the states that it calculated. In r²SCAN+rVV10 it's from the path's start to saddle 2.", "eV": {"r²SCAN+rVV10": 3.71, "HSE06-D3(BJ)": 3.8, "rev-vdW-DF2": 3.63, "RPBE": 4.27}, "agreement": "The slab's 3 methods with dispersion span 0.17 eV, or 5% of r²SCAN+rVV10's value.", "zero_point_term_to_add_eV": {"r²SCAN+rVV10": 0.03}}, {"quantity": "adsorption energy", "definition": "The energy of the path's start less that of the reactants apart. It's negative where the gas binds, before it reacts. Only places near the reacting sites were searched.", "eV": {"r²SCAN+rVV10": -0.32, "HSE06-D3(BJ)": -0.33, "rev-vdW-DF2": -0.28, "RPBE": 0.05}, "agreement": "The slab's 3 methods with dispersion agree on the sign, and span 0.05 eV, or 16% of r²SCAN+rVV10's value. RPBE, without dispersion, has the opposite sign to r²SCAN+rVV10.", "zero_point_term_to_add_eV": {"r²SCAN+rVV10": 0.04}}, {"quantity": "reaction energy", "definition": "The energy of the path's end less that of the reactants apart. It's negative where the step releases energy. The product is the minimum in which this path ends, and may not be the lowest.", "eV": {"r²SCAN+rVV10": 3.04, "HSE06-D3(BJ)": 2.97, "rev-vdW-DF2": 3.02, "RPBE": 4.13}, "agreement": "The slab's 3 methods with dispersion agree on the sign, and span 0.07 eV, or 2% of r²SCAN+rVV10's value. RPBE, without dispersion, has the same sign as r²SCAN+rVV10.", "zero_point_term_to_add_eV": {"r²SCAN+rVV10": 0.12}}], "rate_constants": {"about": "log₁₀ of rates in s⁻¹ over one saddle at one site, by harmonic transition-state theory. Each takes its method's energies, and r²SCAN+rVV10's quantum vibrations of the atoms that the zero-point terms cover, with those under 50 cm⁻¹ raised to that. The spread is that of the methods with dispersion. It isn't the whole error, since tunnelling, other paths, anharmonic motion and the other atoms' entropy are left out. None is given where a barrier is too low for the theory, or from a molecule that the method binds by under 3kT. They haven't been checked against measurements, and aren't rates of growth or etching.", "tables": [{"of": "From the gas over saddle 2. It's for a free site and an ideal gas at 1 Torr, and holds while adsorbed molecules mostly desorb again. None is given where they would mostly fill the site.", "rates": [{"celsius": 25, "log10_per_second": {"r²SCAN+rVV10": -56.4, "HSE06-D3(BJ)": -57.9, "rev-vdW-DF2": -55.8, "RPBE": -71.4}, "spread_in_decades": 2.1}, {"celsius": 250, "log10_per_second": {"r²SCAN+rVV10": -31.4, "HSE06-D3(BJ)": -32.2, "rev-vdW-DF2": -31.0, "RPBE": -39.9}, "spread_in_decades": 1.2}, {"celsius": 600, "log10_per_second": {"r²SCAN+rVV10": -18.0, "HSE06-D3(BJ)": -18.5, "rev-vdW-DF2": -17.8, "RPBE": -23.1}, "spread_in_decades": 0.7}]}, {"of": "From the path's start over saddle 2. The molecule can desorb instead, so this doesn't rank gases by how readily they react.", "rates": [{"celsius": 25, "log10_per_second": {"r²SCAN+rVV10": -51.4, "HSE06-D3(BJ)": -53.0, "rev-vdW-DF2": -50.2, "RPBE": null}, "spread_in_decades": 2.8}, {"celsius": 250, "log10_per_second": {"r²SCAN+rVV10": -24.3, "HSE06-D3(BJ)": -25.3, "rev-vdW-DF2": -23.6, "RPBE": null}, "spread_in_decades": 1.7}, {"celsius": 600, "log10_per_second": {"r²SCAN+rVV10": -10.0, "HSE06-D3(BJ)": -10.5, "rev-vdW-DF2": -9.5, "RPBE": null}, "spread_in_decades": 1.0}]}, {"of": "Backwards from intermediate 1 over saddle 1.", "rates": [{"celsius": 25, "log10_per_second": {"r²SCAN+rVV10": 1.7, "HSE06-D3(BJ)": -0.2, "rev-vdW-DF2": 3.9, "RPBE": -1.1}, "spread_in_decades": 4.1}, {"celsius": 250, "log10_per_second": {"r²SCAN+rVV10": 6.5, "HSE06-D3(BJ)": 5.4, "rev-vdW-DF2": 7.8, "RPBE": 4.9}, "spread_in_decades": 2.4}, {"celsius": 600, "log10_per_second": {"r²SCAN+rVV10": 9.1, "HSE06-D3(BJ)": 8.5, "rev-vdW-DF2": 9.9, "RPBE": 8.2}, "spread_in_decades": 1.4}]}]}, "notes": ["Where two minima follow each other on the path, the saddle between them wasn't located. They can differ in conformation or in bonding.", "A separate search over sites and conformers found no product of this equation alone that lies more than 0.05 eV below this path's."], "states": {"about": "All of these are r²SCAN+rVV10's, unless a key names another method. An atom's number is its place in the cell, and a bonded neighbour is any atom within about 1.3 times the sum of the covalent radii, which at a saddle can be a mere contact. Energies count from the surface before the step, with any arriving gas far away. An imaginary wavenumber is from DFT's curvature along a direction that the optimiser's model gave, so its size is roughly a lower limit. Stiff vibrations are the harmonic ones above 1300 cm⁻¹, of the atoms around the reacting bonds alone. A slab's gap and edges are those of the whole thin slab at its k-points, surface states and underside included, so they aren't the material's own. Where a molecule has no bound empty level, its LUMO is a state of its box. The dipole is the whole cell's, and is positive where its positive end is on top. Bader's charges are from VASP's smooth valence density, in basins that critic2 found, and in tests lay up to 0.23 e from those of our DFT code (about 6% of Si's, and 10% of H's). ", "in_order": [{"state": "the surface before the step", "is": "a minimum", "lengths_Å": {"Si85–C82": 1.88}, "stiff_vibrations_per_cm": [3648], "bonded_neighbours_Å": {"C82": "Si94 1.87, Si96 1.88, Si85 1.88, Si70 1.89", "Si85": "O109 1.65, C73 1.87, C83 1.88, C82 1.88"}, "bader_charges_e": {"C82": -2.77, "Si85": 2.89}, "gap_eV": {"r²SCAN+rVV10": 2.78, "HSE06-D3(BJ)": 3.38}, "band_edges_from_the_vacuum_eV": {"r²SCAN+rVV10": {"highest_filled": -5.79, "lowest_empty": -3.01}, "HSE06-D3(BJ)": {"highest_filled": -6.29, "lowest_empty": -2.91}}, "dipole_e_Å": -0.86}, {"state": "the arriving gas", "is": "a molecule of HBr", "lengths_Å": {"Br133–H134": 1.42}, "stiff_vibrations_per_cm": [2650], "bonded_neighbours_Å": {"Br133": "H134 1.42", "H134": "Br133 1.42"}, "bader_charges_e": {"Br133": -0.13, "H134": 0.13}, "homo_lumo_gap_eV": {"r²SCAN+rVV10": 6.77, "HSE06-D3(BJ)": 7.31}}, {"state": "the path's start", "is": "a minimum", "energy_eV": -0.32, "lengths_Å": {"Si85–Br133": 4.86, "C82–H134": 4.01, "Br133–H134": 1.45, "Si85–C82": 1.89}, "stiff_vibrations_per_cm": [2231, 3661], "bonded_neighbours_Å": {"C82": "Si94 1.87, Si96 1.88, Si85 1.89, Si70 1.90", "Si85": "O109 1.65, C73 1.87, C83 1.88, C82 1.89", "Br133": "H134 1.45", "H134": "Br133 1.45"}, "bader_charges_e": {"C82": -2.77, "Si85": 2.9, "Br133": -0.28, "H134": 0.25, "sum over the atoms from the gas": -0.03}, "gap_eV": {"r²SCAN+rVV10": 2.78, "HSE06-D3(BJ)": 3.38}, "dipole_e_Å": -1.13}, {"state": "saddle 1", "is": "a saddle", "energy_eV": 2.79, "lengths_Å": {"Si85–Br133": 3.77, "C82–H134": 1.37, "Br133–H134": 2.01, "Si85–C82": 1.91}, "angles_deg": {"H134–Br133–Si85": 31, "C82–Si85–Br133": 63, "Br133–H134–C82": 177, "Si85–C82–H134": 87}, "imaginary_wavenumber_per_cm": 736, "stiff_vibrations_per_cm": [3402], "bonded_neighbours_Å": {"C82": "H134 1.37, Si96 1.91, Si85 1.91, Si94 1.91", "Si85": "O109 1.63, C73 1.87, C83 1.88, C82 1.91", "Br133": "none", "H134": "C82 1.37"}, "bader_charges_e": {"C82": -2.35, "Si85": 2.89, "Br133": -0.5, "H134": 0.25, "sum over the atoms from the gas": -0.25}, "gap_eV": {"r²SCAN+rVV10": 2.12, "HSE06-D3(BJ)": 2.76}, "dipole_e_Å": -1.48, "other_bonds_since_the_reactants": "Si70–C82 parted"}, {"state": "intermediate 1", "is": "a minimum", "energy_eV": 2.05, "lengths_Å": {"Si85–Br133": 4.37, "C82–H134": 1.13, "Br133–H134": 3.91, "Si85–C82": 1.93}, "stiff_vibrations_per_cm": [2560, 3023], "bonded_neighbours_Å": {"C82": "H134 1.13, Si85 1.93, Si94 1.98, Si70 1.99, Si96 2.02", "Si85": "O109 1.61, C83 1.87, C73 1.87, C82 1.93", "Br133": "none", "H134": "C82 1.13, Si96 1.87"}, "bader_charges_e": {"C82": -2.38, "Si85": 2.91, "Br133": -0.67, "H134": 0.24, "sum over the atoms from the gas": -0.44}, "gap_eV": {"r²SCAN+rVV10": 2.5, "HSE06-D3(BJ)": 3.07}, "dipole_e_Å": -1.74, "other_bonds_since_the_reactants": "Si96–H134 formed"}, {"state": "intermediate 2", "is": "a minimum", "energy_eV": 2.27, "lengths_Å": {"Si85–Br133": 4.31, "C82–H134": 1.12, "Br133–H134": 3.35, "Si85–C82": 2.05}, "other_bonds_since_the_reactants": "Si85–H134 formed"}, {"state": "saddle 2", "is": "a saddle", "energy_eV": 3.39, "lengths_Å": {"Si85–Br133": 3.07, "C82–H134": 1.11, "Br133–H134": 3.08, "Si85–C82": 2.83}, "angles_deg": {"H134–Br133–Si85": 33, "C82–Si85–Br133": 80, "Br133–H134–C82": 124, "Si85–C82–H134": 11}, "stiff_vibrations_per_cm": [2916, 2933], "bonded_neighbours_Å": {"C82": "H134 1.11, Si94 1.86, Si96 1.87, Si70 1.90", "Si85": "O109 1.61, H134 1.75, C73 1.84, C83 1.84", "Br133": "none", "H134": "C82 1.11, Si85 1.75"}, "bader_charges_e": {"C82": -1.94, "Si85": 2.69, "Br133": -0.57, "H134": -0.24, "sum over the atoms from the gas": -0.82}, "gap_eV": {"r²SCAN+rVV10": 2.12, "HSE06-D3(BJ)": 2.81}, "dipole_e_Å": -1.32}, {"state": "the path's end", "is": "a minimum", "energy_eV": 3.04, "lengths_Å": {"Si85–Br133": 2.31, "C82–H134": 1.09, "Br133–H134": 2.94, "Si85–C82": 2.91}, "stiff_vibrations_per_cm": [2775, 3134], "bonded_neighbours_Å": {"C82": "H134 1.09, Si94 1.86, Si96 1.86, Si70 1.88", "Si85": "O109 1.64, H134 1.87, C73 1.89, C83 1.90, Br133 2.31", "Br133": "Si85 2.31", "H134": "C82 1.09, Si85 1.87"}, "bader_charges_e": {"C82": -2.0, "Si85": 2.73, "Br133": -0.63, "H134": -0.14, "sum over the atoms from the gas": -0.77}, "gap_eV": {"r²SCAN+rVV10": 2.67, "HSE06-D3(BJ)": 3.29}, "dipole_e_Å": -0.93, "other_bonds_since_the_reactants": "Si85–H134 formed"}]}, "structures": {"about": "Positions in Å of the reacting groups and the atoms that hold them, with the vacuum along +z. The minima and saddles are r²SCAN+rVV10's. The slab is periodic in its plane, so two bonded atoms may be printed a cell apart.", "the path's start": "Si70 7.10 3.08 12.77; C73 9.77 4.59 14.65; C82 7.11 3.09 14.67; C83 7.11 6.17 14.65; Si85 8.01 4.64 15.27; Si94 5.33 3.06 15.25; Si96 8.00 1.55 15.27; O109 8.15 4.71 16.91; Br133 6.20 4.16 19.76; H134 5.84 3.71 18.42", "saddle 1": "Si70 7.10 3.08 12.71; C73 9.78 4.60 14.64; C82 7.09 3.09 15.25; C83 7.11 6.17 14.66; Si85 8.07 4.72 15.37; Si94 5.18 3.07 15.37; Si96 8.07 1.45 15.37; O109 8.45 5.08 16.92; Br133 7.07 3.11 18.63; H134 7.04 3.10 16.62", "saddle 2": "Si70 7.09 3.06 12.76; C73 9.82 4.66 14.74; C82 6.98 2.87 14.65; C83 7.12 6.22 14.73; Si85 8.31 5.16 15.66; Si94 5.22 3.00 15.26; Si96 7.99 1.44 15.28; O109 8.82 5.89 16.99; Br133 7.42 3.86 18.30; H134 7.41 3.72 15.22", "the path's end": "Si70 7.07 3.03 12.73; C73 9.80 4.67 14.82; C82 6.99 2.89 14.61; C83 7.14 6.21 14.80; Si85 8.30 5.16 15.86; Si94 5.25 3.02 15.23; Si96 8.01 1.46 15.24; O109 9.04 6.17 16.93; Br133 7.57 4.06 17.76; H134 7.50 3.83 14.83"}, "run_times": ["search for the step's paths with the learned potential PET-MAD and D3(BJ) (134 atoms): 4,211 s on 16 vCPUs (AMD EPYC).", "starts for a second search with the learned potential PET-MAD and D3(BJ) (134 atoms): 472 s on 8 vCPUs (AMD EPYC).", "searches for saddles and their ends with a learned potential, and not DFT (134 atoms): 223 s on one shared H100.", "single points on a second search's paths with the learned potential PET-MAD and D3(BJ) (134 atoms): 163 s on 4 vCPUs (AMD EPYC).", "r²SCAN+rVV10 relaxation in VASP, with the learned potential PET-MAD choosing the steps, 11 runs (132 to 134 atoms): 225 to 510 s each on 32 vCPUs (AMD EPYC, Intel Xeon).", "r²SCAN+rVV10 single point in VASP, after a rough start in RPBE, 17 runs (132 to 134 atoms): 181 to 3,191 s each on 32 vCPUs (AMD EPYC, Intel Xeon).", "r²SCAN+rVV10 relaxation of a molecule in VASP, with the learned potential PET-MAD choosing the steps (2 atoms): 61 s on 8 vCPUs (AMD EPYC).", "r²SCAN+rVV10 single point of a molecule in VASP, after a rough start in RPBE (2 atoms): 95 s on 8 vCPUs (AMD EPYC).", "r²SCAN+rVV10 search for saddles and their ends in VASP, with the learned potential PET-MAD choosing the steps (134 atoms): 5,545 s on 32 vCPUs (AMD EPYC).", "search for the lowest product with the learned potential PET-MAD and D3(BJ) (134 atoms): 626 s on 16 vCPUs (AMD EPYC).", "first guesses at the step's saddles with the learned potential PET-MAD and D3(BJ) (134 atoms): 511 s on 16 vCPUs (AMD EPYC).", "relaxations with a learned potential, and not DFT (134 atoms): 91 s on one shared H100.", "checks of the proposed structures with the learned potential PET-MAD and D3(BJ) (134 atoms): 19 s on 8 vCPUs (AMD EPYC).", "rev-vdW-DF2 single point of a molecule in VASP, after a rough start in RPBE (2 atoms): 32 s on 8 vCPUs (AMD EPYC).", "RPBE single point of a molecule in VASP, after a rough start in RPBE (2 atoms): 15 s on 8 vCPUs (AMD EPYC).", "HSE06-D3(BJ) single point of a molecule in VASP, after a rough start in RPBE (2 atoms): 23 s on 8 vCPUs (AMD EPYC).", "rev-vdW-DF2 single point in VASP, after a rough start in RPBE, 6 runs (132 to 134 atoms): 170 to 438 s each on 16 vCPUs (AMD EPYC, Intel Xeon).", "RPBE single point in VASP, after a rough start in RPBE, 6 runs (132 to 134 atoms): 89 to 486 s each on 16 vCPUs (AMD EPYC, Intel Xeon).", "HSE06-D3(BJ) single point in VASP, after a rough start in RPBE, 6 runs (132 to 134 atoms): 281 to 4,564 s each on 32 vCPUs (AMD EPYC, Intel Xeon).", "r²SCAN+rVV10 force constants by finite differences in VASP, 6 runs (132 to 134 atoms): 2,616 to 5,305 s each on 32 vCPUs (AMD EPYC).", "r²SCAN+rVV10 force constants by finite differences in VASP (2 atoms): 238 s on 8 vCPUs (AMD EPYC).", "search for adsorbed complexes with the learned potential PET-MAD and D3(BJ) (134 atoms): 924 s on 16 vCPUs (Intel Xeon)."]}